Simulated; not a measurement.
{"property": "binding of a point defect to a dislocation", "host": "AlSb", "host_structure": "zinc-blende", "dislocation": "90° Shockley partial", "burgers_vector": "1/6⟨112⟩, 2.52 Å long", "line": "⟨110⟩", "glide_plane": "{111}", "core": "Sb core", "form": "glide set, with the double-period reconstruction", "defect": "Be in place of Al", "series": ["Substitutes for Al, and its vacancy, at the 90° Shockley partial (Sb core; double period) in AlSb, by defect", "Be in place of Al at the dislocations of AlSb, by dislocation"], "definition": "The defect's energy in the perfect crystal less that at its best place found at the core, each over the same cell without it, so that a positive value means attraction. The defect is defined by the atoms added and removed, and may take any shape. The main value has the Fermi level 40% of the way up each method's own gap, which is about as near to the middle as the clean cores stay neutral in both r²SCAN and HSE06, and on each side the charge that HSE06 makes stable there, among those found. The cores' own bands keep their filling.", "cell": "A periodic cell of 576 atoms, 17.5 Å long along the line, has two straight dislocations of opposite sign, joined by a ribbon of intrinsic stacking fault. Each lies 21 Å from the nearest other, and the cell was strained to cancel its mean stress, except along the line. The two cores are chemically unlike, and can carry opposite charges, which shifts each one's electrostatic potential. One dislocation takes the defect.", "method": "Plane-wave PAW DFT in our DFT code, at 0 K, with no vibrations or spin–orbit coupling. Every run has a cutoff of 330 eV (the middle of its fade, and below the program's default for many elements), with our DFT code's larger frozen core for Sb, and Gaussian smearing of 0.01 eV. r²SCAN relaxed the structures, at its own lattice. The values in HSE06 and a dielectric-dependent r²SCAN hybrid (9.7% exact exchange, which is 1/ε∞ in r²SCAN) are single points on those. Each supercell's energy follows our DFT code's search for lower electronic states, magnetic ones included. The reference is a perfect supercell of 576 atoms with the same length along the line. Forces are under 0.02 eV/Å, at the k-point (¼, ¼, ¼). Charged cells have Kumagai and Oba's correction, with r²SCAN's static permittivity (a mean of 11.6), and the two cells are aligned by the potential at the atoms farthest from the cores. A charge counts only where our own test finds its carriers bound to the defect, and not spread through the cell or along a core. A carrier that only a hybrid's own relaxation would trap is missed.", "search": "At the core the learned potential PET-MAD made 65 relaxations, from unlike sites and from random leaps. At each charge of the main search another learned potential relaxed 45 starts. DFT relaxed 24 structures: the lowest of those and some sites picked for their strain or bonding, and at other charges its own lowest and some with a bond opened. The perfect crystal was searched likewise, with 3 in DFT.", "known_errors": "This kind of calculation missed its small check against measurements. In Si, r²SCAN binds neutral O 44% and neutral B 90% more strongly than measured, and neutral Au 53% more weakly, though measurements average over sites. A weaker check of sites, mostly against images of nitride alloys, passed with 9 of 10: in eight cases in GaN, AlN and diamond (four from one experiment) r²SCAN puts the solute on the observed side of the core, as its size alone would, and in GaN it picks the dislocation that gathers more Al, but not the one that gathers more Mg. Binding energies in other hosts, and the charge levels, are unchecked. In 15 repeats, a cell with 1.8 times the atoms changed r²SCAN's binding by 0.025 eV (3%) on average, and by up to 0.08 eV (20%) for a charged dopant in GaAs. In 5, a longer line changed it by 0.016 eV (1%) on average. In 29 random cases, two searches from different seeds, one twice as wide and neither with exchanges of atoms, gave main values within 0.05 eV in 25. For a vacancy and an interstitial in SiC they differed by 0.6 and 0.7 eV (19 and 66%). In 6 cases the energy at some charge differed by over 0.1 eV, so the other charges and the levels are less sure. On 67 bindings in 14 semiconductors, r²SCAN in VASP differed by 0.024 eV (2%) on average, and at most by 0.18 eV (43%), for Cu in InP. That leaves out five in which VASP ended in another spin state, and those in which it gave no value. In 58 tests of r²SCAN, PBEsol and RPBE on small cells, these settings gave forces within 0.5% of those at 600 eV with the default cores.", "doubts": ["A charged defect's binding here includes the electrostatic potential of a charged line, which depends on the distance to the other core, and in a real crystal on its screening."], "charge": {"at_the_core": -1, "in_the_perfect_crystal": -1}, "binding_energy_eV": {"r²SCAN": 0.45, "HSE06": 0.45, "dielectric-dependent r²SCAN hybrid": 0.47}, "agreement": "All find attraction. They span 0.02 eV, or 4% of their mean size.", "by_charge": {"+1": {"r²SCAN at the core": "leaves holes in a band", "r²SCAN in the perfect crystal": "leaves holes in a band"}, "0": {"r²SCAN at the core": "leaves holes in a band", "r²SCAN in the perfect crystal": "leaves holes in a band"}, "−1": {"r²SCAN at the core": "4 Sb at 2.46–2.55 Å, 0.0 μB", "r²SCAN in the perfect crystal": "4 Sb at 2.50 Å, 0.0 μB", "binding_eV": {"r²SCAN": 0.45, "HSE06": 0.45}}, "−2": {"r²SCAN at the core": "4 Sb at 2.45–2.56 Å, 1.0 μB, but not stable while the clean core is neutral, so the core itself may hold these carriers", "r²SCAN in the perfect crystal": "not calculated"}, "−3": {"r²SCAN at the core": "4 Sb at 2.44–2.48 Å, 0.0 μB, but not stable while the clean core is neutral, so the core itself may hold these carriers", "r²SCAN in the perfect crystal": "not calculated"}}, "charge_levels": {"about": "Transitions between the charges that count, in eV above the perfect crystal's valence edge, so with no shallow, hydrogen-like ones. HSE06 has only the charges that r²SCAN makes stable, or nearly so, in or near its gap, at the core or in the crystal. The core's are given only within the window in which the clean core stays neutral, as judged by the clean array's bands and by opening a bond to trap two carriers. Here it's narrowed by a deeper trap, which separate runs found by relaxing a guest's charged form without the guest.", "r²SCAN": {"crystal's_gap": 1.52, "in_the_perfect_crystal": "none found", "window": [0.31, 0.63], "at_the_core": "none found", "binding_eV_with_the_Fermi_level_at_the_window's_ends": [0.45, 0.45]}, "HSE06": {"crystal's_gap": 1.79, "in_the_perfect_crystal": "none found", "window": [0.31, 0.85], "at_the_core": "none found", "binding_eV_with_the_Fermi_level_at_the_window's_ends": [0.45, 0.45]}}, "by_place": {"about": "r²SCAN's binding at each unlike place that it relaxed, with the charge −1 there and in the perfect crystal.", "columns": ["x from the core's middle (Å)", "y", "the clean site's volume (% over the crystal's)", "nearest atoms", "binding (eV)"], "rows": [[1.1, 0.4, 2.0, "4 Sb at 2.46–2.55 Å", 0.45], [-0.6, 0.4, 1.9, "4 Sb at 2.46–2.57 Å", 0.44], [0.1, -3.4, -0.9, "4 Sb at 2.41–2.54 Å", 0.4], [-3.4, -3.4, -3.4, "4 Sb at 2.44–2.48 Å", 0.38], [-2.3, -6.9, -3.5, "4 Sb at 2.45–2.47 Å", 0.25], [2.9, 3.9, 5.3, "4 Sb at 2.50–2.67 Å", 0.14], [-12.3, -10.3, 0.0, "4 Sb at 2.49–2.50 Å", 0.0, "between the dislocations"], [-2.3, -6.9, -3.5, "4 Sb at 2.45–2.47 Å", -0.15]]}, "structures_in_r²SCAN": {"about": "Of the main states. Atoms are given in Å from the guest, with z along the line, and at the core y normal to {111}. The crystal's nearest neighbours are 2.68 Å apart. A Löwdin charge depends on its basis, and suits only a comparison of the two places.", "clean_core": {"period_ang": 8.74, "in_8.74_ang_of_line": {"rings_of_3_4_5_or_7_atoms": {"5": 4, "7": 8}, "atoms_without_their_four_usual_neighbours": {"Sb bonded to 3 Al and 1 Sb": 4}}, "shortest_and_longest_bonds_ang": {"Al–Sb": [2.61, 2.79], "Sb–Sb": [2.9, 2.9]}, "least_and_greatest_bond_angle_deg": [95, 133]}, "at_the_core": {"ang_from_the_core's_middle": 1.2, "side": "level with its middle", "clean_site's_Voronoi_volume_percent_over_the_crystal's": 2.0, "clean_site's_neighbours": {"Sb": 4}, "electron's_potential_energy_at_the_clean_site_over_the_far_atoms'_eV": -0.51, "nearest_atoms": "4 Sb at 2.46–2.55 Å", "ang_off_its_site": 0.05, "host_atoms_that_moved_over_0.3_bonds": 0, "Lowdin_charge_e": 1.3, "moment_added_to_the_cell_muB": 0.0, "charge_correction_eV": 0.06, "atoms": ["Be 0.00 0.00 0.00", "Sb -1.36 -1.10 -1.73", "Sb 2.27 -0.93 -0.52", "Sb -0.70 2.43 -0.28", "Sb -0.23 -1.06 2.31", "Al 1.76 3.51 -0.41", "Al 3.64 -0.04 1.57", "Al -0.75 -3.69 1.95", "Sb -4.07 -1.13 -0.67", "Al 3.40 -0.03 -2.72", "Al -2.11 3.43 1.79", "Sb 3.12 2.62 1.75", "Sb 2.37 -1.12 3.65", "Al -0.95 -3.71 -2.36", "Al 2.73 -3.59 -0.43", "Al -1.64 -0.04 -4.25", "Al -1.63 -0.05 4.34", "Sb 0.34 -4.67 -0.27", "Al -2.12 3.42 -2.42"]}, "in_the_perfect_crystal": {"nearest_atoms": "4 Sb at 2.50 Å", "ang_off_its_site": 0.0, "host_atoms_that_moved_over_0.3_bonds": 0, "Lowdin_charge_e": 1.3, "moment_added_to_the_cell_muB": 0.0, "charge_correction_eV": 0.06, "atoms": ["Be 0.00 0.00 0.00", "Sb -2.35 -0.83 0.00", "Sb 0.00 2.50 0.00", "Sb 1.18 -0.83 2.04", "Sb 1.18 -0.83 -2.04", "Al -2.51 -3.49 0.00", "Al 1.26 -3.49 2.17", "Al -3.73 -0.01 -2.13", "Al 1.25 -3.49 -2.17", "Al -3.73 -0.01 2.13", "Al 2.46 3.53 0.00", "Al 3.71 -0.01 2.17", "Al -1.23 3.53 2.13", "Al -1.23 3.53 -2.13", "Al 3.71 -0.01 -2.17", "Al 0.03 -0.01 -4.31", "Al 0.03 -0.02 4.31"]}}, "run_times": ["r²SCAN relaxation of the host alone in the dipole's cell, with a search for lower electronic states, in our DFT code (576 atoms): 659 s on 32 vCPUs (AMD EPYC).", "a search of a defect's sites and shapes, with the learned potential PET-MAD, 2 runs (576 atoms): 134 to 282 s each on 16 vCPUs (AMD EPYC, Intel Xeon).", "r²SCAN relaxation of the defect in the dipole's cell, with a search for lower electronic states, in our DFT code, 24 runs (576 atoms): 34 to 104 s each on one H100.", "relaxations with a learned potential, and not DFT, 8 runs (576 atoms): 4 to 24 s each on one shared H100.", "r²SCAN relaxation of the host after the guest has left, in the dipole's cell, with a search for lower electronic states, in our DFT code, 2 runs (576 atoms): 49 to 52 s each on one H100.", "HSE06 single point of the defect in the dipole's cell, with a search for lower electronic states, in our DFT code, 4 runs (576 atoms): 64 to 626 s each on one H100.", "HSE06 single point of the host alone in the dipole's cell, with a search for lower electronic states, in our DFT code (576 atoms): 63 s on one H100.", "r²SCAN relaxation of carriers that the clean core traps, in the dipole's cell, with a search for lower electronic states, in our DFT code, 2 runs (576 atoms): 58 to 95 s each on one H100.", "HSE06 single point of carriers that the clean core traps, in the dipole's cell, with a search for lower electronic states, in our DFT code (576 atoms): 68 s on one H100.", "dielectric-dependent r²SCAN hybrid single point of the defect in the dipole's cell, with a search for lower electronic states, in our DFT code (576 atoms): 92 s on one H100.", "dielectric-dependent r²SCAN hybrid single point of the host alone in the dipole's cell, with a search for lower electronic states, in our DFT code (576 atoms): 90 s on one H100.", "r²SCAN relaxation of the host alone in the perfect supercell, with a search for lower electronic states, in our DFT code (576 atoms): 31 s on one H100.", "r²SCAN relaxation of the defect in the perfect supercell, with a search for lower electronic states, in our DFT code, 3 runs (576 atoms): 36 to 69 s each on one H100.", "HSE06 single point of the defect in the perfect supercell, with a search for lower electronic states, in our DFT code (576 atoms): 64 s on one H100.", "HSE06 single point of the host alone in the perfect supercell, with a search for lower electronic states, in our DFT code (576 atoms): 67 s on one H100.", "dielectric-dependent r²SCAN hybrid single point of the defect in the perfect supercell, with a search for lower electronic states, in our DFT code (576 atoms): 93 s on one H100.", "dielectric-dependent r²SCAN hybrid single point of the host alone in the perfect supercell, with a search for lower electronic states, in our DFT code (576 atoms): 93 s on one H100."]}